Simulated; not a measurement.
{"formula": "Nb2V3Mn", "space_group": "R-3m", "property": "electric field gradients and quadrupole couplings", "method": {"name": "r²SCAN", "program": "dft", "known_error": "In our tests on 74 crystals, none a known magnet or with a U, 83 quadrupole couplings lay typically 10% from the measured ones, but small ones can be far off, and in four salts with nearly degenerate d orbitals Fe's Mössbauer splittings were mostly 1.6 to 3 times too large."}, "notes": ["The gradients are for atoms at rest. Vzz is the tensor's principal value of largest size. A coupling is the size of eQVzz/h, for the isotope's tabulated quadrupole moment Q (Stone, IAEA, INDC(NDS)-0833, 2021).", "The gradients are those of the magnetic state, whose order, uneven filling of the orbitals or slight distortion can give a site a gradient or an asymmetry that the structure's symmetry forbids. Where it makes a site's atoms differ, the largest is given. An NQR line leaves out the hyperfine field of that order, which would split it."], "caution": "Some of these results are doubtful; see the notes after them.", "values": {"sites": {"Nb": {"Vzz_1e21_V_per_m2": -3.04, "asymmetry": 0.06, "Vzz_axis": "along c (towards a neighbouring Nb)", "isotope": "93Nb", "quadrupole_coupling_size_MHz": 23.5, "highest_NQR_line_MHz": 3.92}, "V": {"Vzz_1e21_V_per_m2": -0.7, "asymmetry": 0.38, "isotope": "51V", "quadrupole_coupling_size_MHz": 0.878, "highest_NQR_line_MHz": 0.185}, "Mn": {"Vzz_1e21_V_per_m2": -0.96, "asymmetry": 0.07, "isotope": "55Mn", "quadrupole_coupling_size_MHz": 7.68, "highest_NQR_line_MHz": 2.3}}}, "structure": {"cell": {"a": 5.044, "c": 11.937}, "sites": [["Nb", "6c", 0, 0, 0.3745], ["V", "9d", 0.5, 0, 0.5], ["Mn", "3a", 0, 0, 0]], "relaxed_in": "r²SCAN", "starting_structure": "a calculated one from the Alexandria database"}, "ground_state": {"method": "r²SCAN", "program": "dft", "energy_above_hull_meV_per_atom": 0, "magnetic_order": "antiferromagnetic", "kind_of_order_is_decided_in_this_method": false}, "notes_on_the_results": {"notes": ["By Löwdin's projections, Nb's d orbitals hold 4.34 electrons, and dxy + dx²−y² − (dxz + dyz)/2 − dz² is −0.10, with z along the axis of Vzz. These counts move charge from anions to cations, so they compare only between sites with like neighbours, and to about 0.03 electron. A positive imbalance makes Vzz more positive, but uneven p orbitals, which aren't counted, often outweigh it.", "At V and Mn, a coarser mesh of k-points may change the gradient by up to a quarter, or by 0.04 × 10²¹ V/m² where it is small.", "The remaining notes are on the crystal's structure and ground state.", "The magnetic order is undecided, since the lowest states are too close to rank with confidence. DFT often gives a metal weak moments that the real one lacks, so this one's may not be real."]}, "run_times": {"this_property": ["r²SCAN single point with electric field gradients, 2 runs (12 atoms, spin-polarised): 47 s (500 k-points) and 89 s (1,080 k-points) on 16 vCPUs (AMD EPYC).", "r²SCAN single point (12 atoms, 500 k-points, spin-polarised): 54 s on 16 vCPUs (AMD EPYC).", "Together these used 51 vCPU-minutes."]}}